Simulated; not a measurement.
{"formula": "Dy5Pd2In4", "space_group": "Pbam", "property": "Bader charges", "method": {"name": "r²SCAN, with Bader's analysis of the density", "program": "our DFT code", "known_error": "In our tests on ten compounds of lanthanides with 4f in the core, our DFT code's charge on the lanthanide was 0.03 to 0.08 e higher than VASP's, and no other element's differed by more."}, "notes": ["Sites are numbered by element in the order of the structure's list, and are given only where an element's atoms differ by 0.05 e or more.", "A Bader charge is not an oxidation state: in a salt it's usually smaller, and in an alloy it also counts how the atoms share the space.", "Our own script averages the atoms' charges, and gives any maximum of the density on a bond between two like atoms of a non-metal or metalloid to those atoms.", "Electrons between the atoms, as in an electride, count as an atom's unless the density has a maximum there.", "The remaining notes are on the crystal's structure and ground state.", "Dy is calculated as trivalent, with its 4f electrons held in the core, so their moment and levels are left out. Its PAW file is pslibrary's, regenerated with an added f projector that was set by agreement with VASP."], "structure": {"cell": {"a": 8.021, "b": 18.163, "c": 3.635}, "sites": [["Dy", "2a", 0, 0, 0], ["Dy", "4g", 0.1175, 0.417, 0], ["Dy", "4g", 0.2435, 0.2199, 0], ["Pd", "4h", 0.0269, 0.3046, 0.5], ["In", "4h", 0.0758, 0.8502, 0.5], ["In", "4h", 0.2096, 0.5687, 0.5]], "relaxed_in": "r²SCAN", "starting_structure": "a calculated one from the Materials Project"}, "values": {"mean_charges_e": {"Dy": 1.41, "Pd": -1.53, "In": -1.0}, "charges_of_unlike_sites_e": {"Dy1": 1.26, "Dy2": 1.36, "Dy3": 1.53, "In1": -0.88, "In2": -1.12}, "mean_basin_volumes_Å3": {"Dy": 18.5, "Pd": 25.0, "In": 30.6}}, "ground_state": {"method": "r²SCAN", "program": "our DFT code", "energy_above_hull_meV_per_atom": 0, "magnetic_order_without_4f_moments": "none"}, "run_times": {"this_property": ["Our DFT code, r²SCAN single point with Bader charges (22 atoms, 180 k-points): 52 s on 16 vCPUs (AMD EPYC)."]}}